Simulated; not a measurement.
{"formula": "C9H7CrNO3", "space_group": "P-1", "property": "band gap", "method": {"name": "HSE06, without phonons or spin–orbit coupling, but for the values that name the coupling", "program": "dft", "known_error": "In our tests on crystals of molecules or rare-gas atoms, HSE06's gap was 2 to 4.6 eV narrower than our G₀W₀'s and 3.8 narrower than one measured band gap, though 0.3 above one edge of absorption."}, "notes": ["Coordinates of k are in the reciprocal axes of the conventional cell."], "structure": {"cell": {"a": 6.914, "b": 7.149, "c": 9.278, "alpha": 82.63, "beta": 84.5, "gamma": 70.52}, "sites": [["N", "2i", 0.0516, 0.2595, 0.2802], ["H", "2i", 0.0273, 0.3428, 0.1832], ["H", "2i", 0.0563, 0.3287, 0.3673], ["H", "2i", 0.1276, 0.0499, 0.0522], ["H", "2i", 0.2131, 0.0124, 0.5101], ["H", "2i", 0.2492, 0.6811, 0.0651], ["H", "2i", 0.3343, 0.6463, 0.5228], ["H", "2i", 0.3448, 0.474, 0.3008], ["Cr", "2i", 0.4803, 0.8324, 0.2489], ["C", "2i", 0.1388, 0.0604, 0.2837], ["C", "2i", 0.1655, 0.9617, 0.1557], ["C", "2i", 0.2146, 0.9413, 0.4139], ["C", "2i", 0.2337, 0.7524, 0.1636], ["C", "2i", 0.2838, 0.7318, 0.4203], ["C", "2i", 0.2886, 0.6348, 0.2967], ["C", "2i", 0.3071, 0.2764, 0.6374], ["C", "2i", 0.344, 0.2926, 0.8918], ["C", "2i", 0.4369, 0.949, 0.7919], ["O", "2i", 0.1633, 0.3489, 0.5678], ["O", "2i", 0.2224, 0.3818, 0.9756], ["O", "2i", 0.3807, 0.8113, 0.8142]], "relaxed_in": "r²SCAN+rVV10", "starting_structure": "a measured one from the Crystallography Open Database"}, "values": {"band_gap_eV": 4.05, "gap_type": "indirect", "valence_top_at": "zone-boundary point k = (0, 0.5, 0)", "conduction_bottom_at": "zone-boundary point k = (0.5, 0.5, 0)", "least_direct_gap_eV": 4.08, "least_direct_gap_at": "zone-boundary point k = (0.5, 0, 0)", "band_gap_with_spin_orbit_eV": 4.05}, "ground_state": {"method": "r²SCAN+rVV10", "program": "dft", "energy_above_hull_meV_per_atom": 322, "band_gap_eV": 3.18, "magnetic_order": "none"}, "notes_on_the_results": {"notes": ["Spin–orbit coupling doesn't change the gap in r²SCAN on this structure, and so is taken not to change HSE06's.", "The remaining notes are on the crystal's structure and ground state.", "Its volume ends 6% smaller than in the measured structure from which it began. The calculation leaves out thermal and zero-point expansion."]}, "run_times": {"this_property": ["HSE06 single point with band energies (42 atoms, 12 k-points, bands at 7 k-points): 23 s on 16 vCPUs (AMD EPYC).", "r²SCAN single point, 2 runs (42 atoms): 6 s (24 k-points) and 16 s (100 k-points) on 16 vCPUs.", "r²SCAN single point with band energies, 2 runs (42 atoms, 24 k-points): 11 s (bands at 45 k-points) and 20 s (bands at 92 k-points) on 16 vCPUs (AMD EPYC).", "r²SCAN+SOC single point with band energies (42 atoms, 24 k-points, with a search for the band edges over many further k-points): 31 s on 16 vCPUs (AMD EPYC).", "Together these used 29 vCPU-minutes.", "Of these, the runs added for a study of the band edges with spin–orbit coupling (methods run: r²SCAN, r²SCAN+SOC) used 22 vCPU-minutes.", "A calculation may also rest on runs that weren't added for it."]}}